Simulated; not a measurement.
{"formula": "RbZn4(BO3)3", "space_group": "P2/c", "property": "elastic stiffness", "method": {"name": "r²SCAN, from the stresses under strains of about 1% with the atoms relaxed, at 0 K", "program": "dft", "known_error": "In our tests of r²SCAN on semiconductors and insulators without moments, the bulk modulus was typically 6% from the measured one (167 crystals), and the shear modulus 4%, mostly too high (57)."}, "notes": ["The constants are the independent ones, in Voigt's notation, with x along a and y in the plane of a and b.", "The first three moduli are a polycrystal's, as Hill's means of Reuss's and Voigt's bounds, and they give the sound speeds and the Debye temperature. The hydrostatic bulk modulus is a single crystal's, in the limit of zero pressure. The minimum conductivity is Cahill's estimate of what vibrations alone would carry in the same solid fully disordered, at high temperature, and isn't the crystal's.", "An elastically stable crystal can still have unstable vibrations.", "The remaining notes are on the crystal's structure and ground state.", "The gap in r²SCAN is typically 20 to 30% too narrow, by our tests."], "values": {"bulk_modulus_GPa": 62.4, "shear_modulus_GPa": 24.2, "young_modulus_GPa": 64.3, "poisson_ratio": 0.33, "elastically_stable": true, "elastic_constants_GPa": {"C11": 79.1, "C12": 44.4, "C13": 59.6, "C22": 159, "C23": 50.6, "C33": 91.4, "C44": 27.5, "C55": 28.1, "C66": 23.3, "C15": 20.3, "C25": 3.6, "C35": 23.9, "C46": 5.4}, "density_g_per_cm3": 4.0, "hydrostatic_bulk_modulus_GPa": 53.9, "bulk_modulus_bounds_GPa": [53.9, 71.0], "shear_modulus_bounds_GPa": [20.9, 27.4], "universal_anisotropy_index": 1.9, "bulk_over_shear_modulus": 2.58, "young_moduli_along_x_y_z_GPa": [37.8, 122, 40.2], "linear_compressibilities_along_x_y_z_per_TPa": [9.77, 1.57, 7.2], "longitudinal_sound_speed_km_per_s": 4.87, "transverse_sound_speed_km_per_s": 2.46, "mean_sound_speed_km_per_s": 2.76, "debye_temperature_K": 351, "minimum_lattice_thermal_conductivity_W_per_m_K": 1.0}, "structure": {"cell": {"a": 6.854, "b": 5, "c": 12.696, "beta": 92.46}, "sites": [["Rb", "2e", 0, 0.2289, 0.25], ["Zn", "4g", 0.209, 0.3348, 0.5609], ["Zn", "4g", 0.487, 0.1494, 0.1246], ["B", "2f", 0.5, 0.6538, 0.25], ["B", "4g", 0.1897, 0.1531, 0.9535], ["O", "2f", 0.5, 0.3773, 0.25], ["O", "4g", 0.0436, 0.2525, 0.8914], ["O", "4g", 0.2628, 0.1057, 0.4381], ["O", "4g", 0.2737, 0.2956, 0.0378], ["O", "4g", 0.4065, 0.2087, 0.669]], "relaxed_in": "r²SCAN", "starting_structure": "a measured one from the Crystallography Open Database"}, "ground_state": {"method": "r²SCAN", "program": "dft", "energy_above_hull_meV_per_atom": 4, "magnetic_order": "none"}, "run_times": {"this_property": ["r²SCAN relaxation in a fixed cell for the elastic constants, 9 runs (34 atoms, 48 k-points): from 12 s (3 steps) to 67 s (6 steps) on 16 vCPUs, summing to 4.9 min."]}}